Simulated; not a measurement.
{"formula": "Ca2Co12P7", "space_group": "P-6", "property": "pair of antisites", "of": {"defect": "Ca and Co on each other's sites", "charge": 0}, "method": {"name": "r²SCAN supercell, relaxed in a fixed cell", "program": "dft", "known_error": "It wasn't checked against measurement; in our tests larger cells changed it by up to 0.52 eV, and may change it by more where the two atoms aren't neighbours or leave their sites."}, "notes": ["An element's sites are numbered in the order in which the structure lists them.", "The remaining notes are on the crystal's structure and ground state.", "r²SCAN can give a metal moments that are too large, or that the real one lacks, and can choose the wrong order."], "values": {"energy_to_exchange_two_nearby_atoms_eV": null}, "structure": {"cell": {"a": 8.929, "c": 3.592}, "sites": [["Ca", "1a", 0, 0, 0], ["Ca", "1d", "1/3", "2/3", 0.5], ["Co", "3j", 0.093, 0.391, 0], ["Co", "3j", 0.3938, 0.2166, 0], ["Co", "3k", 0.0505, 0.7647, 0.5], ["Co", "3k", 0.5476, 0.1246, 0.5], ["P", "1e", "2/3", "1/3", 0], ["P", "3j", 0.0794, 0.6347, 0], ["P", "3k", 0.264, 0.0428, 0.5]], "relaxed_in": "r²SCAN", "starting_structure": "a measured one from the Crystallography Open Database"}, "ground_state": {"method": "r²SCAN", "program": "dft", "energy_above_hull_meV_per_atom": 0, "magnetic_order": "ferromagnetic"}, "notes_on_the_results": {"notes": ["Its energy isn't settled. It changes the moments of atoms over 5.0 Å away by up to 0.7 μB, so the supercell has left the crystal's magnetic state. In a supercell of 63 atoms that repeats every 9.6 Å, the calculation gave 4.10 eV for the exchange of Ca2–Co4 (3.54 Å). The cell's net moment changed by −9.16 μB. A lone swap's energy in this crystal may be very different, so nothing here counts as a value. A learned potential (PET-OMat) gave DFT its first guess."]}, "run_times": {"this_property": ["The learned potential PET-OMat, relaxations of a supercell with an antisite pair, 2 runs (63 atoms): 46 s (1 defect position) and 76 s (10 defect positions) on 16 vCPUs (AMD EPYC).", "r²SCAN relaxation in a fixed cell, 9 runs (63 atoms, 3×3×3 k-mesh, spin-polarised): from 2.7 min (5 steps) to 12 min (10 steps) on 16 vCPUs (AMD EPYC), summing to 53 min.", "r²SCAN single point, 14 runs (spin-polarised): from 93 s (21 atoms, 648 k-points) to 18 min (63 atoms, 6×6×6 k-mesh) on 16 vCPUs (AMD EPYC), summing to 2.0 h.", "r²SCAN single point (21 atoms, 81 k-points, spin-polarised): 48 s on 4 vCPUs (AMD EPYC).", "Together these used 47 vCPU-hours.", "Its runs, timed or not, include those on the perfect crystal."]}}